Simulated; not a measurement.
{"formula": "V7Mo3Cr2", "space_group": "I4/mmm", "property": "magnetic moments under pressure", "method": {"name": "r²SCAN, from cells of slightly less and more volume with the shape and atoms relaxed, at 0 K", "program": "dft", "known_error": "In our tests of r²SCAN on three strongly magnetic metals, the net moment's fall with pressure was within 12% of the measured one in two of them, but three times too small in YFe₂, and in 29 crystals whose d ln m/d ln V was 1 or more, another meta-GGA found no magnetic order in half, and typically differed by a factor of two in the rest."}, "notes": ["The remaining notes are on the crystal's structure and ground state.", "r²SCAN puts the magnetic metals Cr, Fe and Co too low in energy beside many of their compounds, so one that has been made can seem unstable, most of all where that element is among its competing phases.", "r²SCAN can give a metal moments that are too large, or that the real one lacks, and can choose the wrong order."], "values": {"log_moment_slope_with_log_volume": 9.16, "hydrostatic_bulk_modulus_GPa": 165}, "structure": {"cell": {"a": 4.25, "c": 18.115}, "sites": [["V", "2a", 0, 0, 0], ["V", "4d", 0, 0.5, 0.25], ["V", "8g", 0, 0.5, 0.0852], ["Mo", "2b", 0, 0, 0.5], ["Mo", "4e", 0, 0, 0.3316], ["Cr", "4e", 0, 0, 0.1649]], "relaxed_in": "r²SCAN", "starting_structure": "a calculated one from the Alexandria database"}, "ground_state": {"method": "r²SCAN", "program": "dft", "energy_above_hull_meV_per_atom": 45, "magnetic_order": "ferrimagnetic"}, "notes_on_the_results": {"notes": ["With 2% less and more volume (steps of 0.02 in ln V), and the shape and atoms relaxed, in the same magnetic order, the pressure changes by +3.44 and −3.15 GPa, which is a bulk modulus of 165 GPa. Each 1% of volume changes a by 0.34% and c by 0.33%.", "The integral of the spin density's size, which is 0.67 μB per atom, changes by −19.12% when squeezed and by +17.53% when stretched, so d ln m/d ln V is 9.16. The net moment changes by −0.211 and +0.218 μB per formula unit."]}, "run_times": {"this_property": ["r²SCAN relaxation in a fixed cell, 5 runs (12 atoms, 512 k-points, spin-polarised): from 25 s (3 steps) to 41 s (4 steps) on 16 vCPUs, summing to 2.7 min."]}}